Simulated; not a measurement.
{"material": "amorphous Si₆₄N₃₆ at 2.630 g/cm³", "family": "covalent amorphous films", "design": {"base": "Si", "second": "N", "second_percent": 36, "third": null, "third_percent": 0, "fourth": null, "fourth_percent": 0, "packing": 98}, "nominal_atomic_percent": {"N": 36.0, "Si": 64.0}, "method": "One cell of this glass, which learned potentials quenched from the melt and DFT then relaxed. One cell's values scatter about the glass's. Springs hindered gas molecules from forming while it was hot, and where there is Si they also hinder any O from bonding to C or H. The density is an input. So fast a quench leaves far more dangling bonds than a real film has, and the composition may really crystallise or unmix. VASP then calculated the cells in r²SCAN+rVV10 at one k-point, without spin. A cell counts as relaxed if no force is over 0.15 eV/Å. A learned potential proposes how the ions follow a strain or a field, and directions in which it slides are pinned. That can leave one cell's modulus a fifth too high. The moduli are Voigt's averages, an upper bound. Neighbours are counted within 0.4 Å of the sum of their covalent radii but not across four-membered rings, and their means are over the atoms other than hydrogen. The mean bond length averages each kind of bond's median, and leaves out bonds to hydrogen. The formation energy is from the elements' crystals and molecules, whose runs had their own cutoff and k-meshes, with no correction. The electrons' responses are plain r²SCAN's. The spectrum is of independent electrons on a finer mesh, with the empty bands raised by HSE06's shift. The index is at 633 nm, from ε∞ in a finite field, with that spectrum's dispersion. A defect's absorption can pull a cell's index below √ε∞.", "check_against_measurements": {"summary": "Against measurements on deposited films, at their measured densities, this method's mean error, and its root-mean-square error in a change, were: Young's modulus 15% high and 31% (9 cases, and 4 with no value); index 31% high and 76% (10 cases, and 7 with no value); dielectric constant κ 4% low and 23% (13 cases, and 1 with no value). Over amorphous materials of all sorts, they were 1% high and 2% for 50 bond lengths, and 1% high and 13% for 53 coordination numbers. The index did no better than predicting no change. No formation energy or thermal conductivity was compared.", "properties": {"Young's modulus": {"bar": "missed, with an error in a change of 31%, against a bar of 22% and 143% for predicting no change", "least_change_taken_as_resolved": "37%"}, "dielectric constant κ": {"bar": "missed, with an error in a change of 23%, against a bar of 15% and 40% for predicting no change", "least_change_taken_as_resolved": "27%"}, "mean bond length": {"bar": "missed, with an error in a change of 2.7% among films, against a bar of 2% and 22% for predicting no change", "least_change_taken_as_resolved": "4%"}, "mean coordination number": {"bar": "missed, with an error in a change of 13% (15% among films), against a bar of 10% and 69% for predicting no change", "least_change_taken_as_resolved": "17%"}}, "failed": {"refractive index": "an error in a change of 76%, against a bar of 3.5% and 18% for predicting no change"}}, "atoms_in_the_cell": {"N": 36, "Si": 64}, "density_g_per_cm3": 2.63, "youngs_modulus_gpa": 180.395, "mean_coordination": 3.62, "mean_bond_length_angstrom": 2.003, "formation_energy_ev_per_atom": -0.547, "pressure_gpa": -2.862, "bulk_modulus_gpa": 109.688, "shear_modulus_gpa": 73.577, "hse06_gap_between_levels_at_gamma_ev": 1.285, "failures": ["It gave no response to a field. Its ε∞ was very uneven or far too large, as a level in the gap can make it, and is left out."], "structure_from_the_learned_potential": {"cubic_cell_side_angstrom": 11.327, "positions_angstrom": {"N": [[5.035, 9.309, 0.404], [3.513, 0.259, 11.082], [6.062, 11.275, 9.955], [7.14, 8.554, 9.799], [3.462, 3.133, 10.24], [5.868, 2.782, 2.913], [1.739, 6.672, 2.813], [7.631, 4.49, 7.184], [5.002, 6.822, 10.287], [6.717, 5.505, 2.803], [2.649, 5.064, 0.737], [4.412, 6.978, 1.857], [4.029, 8.883, 6.272], [7.934, 3.616, 1.16], [5.288, 4.429, 0.623], [6.568, 8.52, 2.733], [8.798, 3.625, 9.774], [4.665, 1.928, 8.222], [5.374, 0.043, 2.121], [5.184, 6.854, 4.69], [3.555, 2.386, 1.631], [4.489, 9.276, 9.042], [5.982, 4.191, 9.35], [7.369, 1.836, 8.36], [5.722, 11.009, 7.22], [2.949, 11.068, 7.471], [2.439, 11.063, 2.296], [7.727, 10.191, 0.715], [8.766, 10.865, 9.339], [6.644, 9.251, 5.4], [6.095, 7.271, 7.459], [10.153, 1.666, 8.074], [8.35, 0.167, 6.504], [3.759, 4.746, 3.414], [7.526, 5.87, 10.912], [6.906, 0.691, 4.557]], "Si": [[11.015, 4.785, 7.95], [8.309, 3.739, 5.721], [7.712, 8.832, 4.096], [1.511, 5.946, 10.989], [9.028, 3.16, 2.476], [7.672, 6.306, 7.148], [0.313, 9.12, 6.042], [8.302, 7.361, 10.418], [11.305, 6.676, 2.588], [0.246, 7.698, 7.899], [8.43, 1.39, 5.19], [2.039, 11.115, 4.026], [3.258, 4.731, 7.204], [7.45, 3.55, 8.656], [4.255, 7.765, 0.298], [2.676, 1.956, 4.672], [9.433, 10.381, 3.6], [2.586, 1.579, 10.244], [9.165, 8.906, 0.61], [0.807, 9.294, 9.457], [5.75, 6.954, 2.984], [1.946, 8.345, 11.283], [10.157, 10.205, 10.222], [10.362, 2.982, 9.254], [6.821, 10.877, 5.917], [1.184, 10.159, 1.416], [8.705, 0.749, 8.083], [8.588, 0.315, 1.781], [1.268, 10.6, 7.608], [6.423, 4.079, 1.859], [10.916, 6.404, 4.853], [2.553, 9.119, 5.262], [10.769, 0.296, 0.562], [4.293, 10.044, 7.492], [3.741, 0.601, 1.475], [9.571, 6.649, 8.531], [8.124, 5.023, 3.787], [4.643, 10.4, 10.432], [1.92, 2.821, 6.689], [4.477, 3.506, 8.871], [7.417, 10.238, 10.206], [10.705, 4.209, 5.606], [3.105, 5.854, 2.192], [5.907, 5.376, 10.628], [5.965, 0.884, 8.462], [0.398, 2.19, 11.081], [8.646, 4.566, 11.231], [11.266, 3.36, 1.755], [5.499, 8.03, 5.942], [8.652, 6.898, 5.03], [6.507, 1.14, 2.928], [4.122, 3.037, 3.189], [1.647, 5.891, 8.523], [10.98, 0.618, 4.64], [10.776, 5.375, 0.707], [1.9, 7.023, 4.534], [10.743, 8.934, 2.369], [6.135, 9.812, 1.615], [0.122, 1.235, 6.968], [0.53, 2.775, 3.965], [3.03, 1.358, 8.006], [3.832, 5.693, 4.953], [5.665, 7.944, 9.071], [3.718, 3.71, 0.468]]}}, "structure_relaxed_by_dft": {"cubic_cell_side_angstrom": 11.327, "positions_angstrom": {"N": [[5.032, 9.299, 0.395], [3.493, 0.263, 11.064], [6.058, 11.271, 9.955], [7.147, 8.538, 9.795], [3.463, 3.128, 10.238], [5.857, 2.789, 2.898], [1.732, 6.66, 2.835], [7.63, 4.515, 7.214], [5.012, 6.815, 10.292], [6.726, 5.526, 2.801], [2.648, 5.056, 0.74], [4.408, 6.978, 1.861], [4.048, 8.881, 6.282], [7.939, 3.599, 1.209], [5.287, 4.427, 0.628], [6.587, 8.537, 2.736], [8.806, 3.596, 9.804], [4.666, 1.93, 8.23], [5.333, 0.039, 2.075], [5.194, 6.868, 4.686], [3.558, 2.381, 1.63], [4.494, 9.267, 9.047], [5.985, 4.182, 9.361], [7.375, 1.842, 8.357], [5.741, 11.015, 7.229], [2.981, 11.071, 7.519], [2.418, 11.043, 2.274], [7.717, 10.196, 0.716], [8.751, 10.846, 9.257], [6.656, 9.259, 5.404], [6.099, 7.269, 7.466], [10.162, 1.668, 8.044], [8.337, 0.271, 6.398], [3.766, 4.748, 3.428], [7.542, 5.847, 10.911], [6.759, 0.723, 4.534]], "Si": [[11.0, 4.77, 7.948], [8.275, 3.815, 5.73], [7.729, 8.841, 4.107], [1.487, 5.905, 10.989], [9.027, 3.172, 2.569], [7.666, 6.331, 7.183], [0.36, 9.243, 6.065], [8.309, 7.349, 10.426], [11.296, 6.692, 2.599], [0.264, 7.709, 7.843], [8.194, 1.549, 5.138], [2.129, 11.061, 4.03], [3.283, 4.734, 7.186], [7.456, 3.55, 8.678], [4.254, 7.751, 0.297], [2.698, 1.938, 4.676], [9.446, 10.422, 3.608], [2.563, 1.581, 10.243], [9.154, 8.923, 0.576], [0.81, 9.255, 9.464], [5.751, 6.97, 2.985], [1.932, 8.304, 11.287], [10.14, 10.212, 10.182], [10.371, 2.971, 9.25], [6.796, 10.896, 5.89], [1.168, 10.148, 1.372], [8.707, 0.765, 8.024], [8.553, 0.322, 1.782], [1.291, 10.632, 7.693], [6.417, 4.092, 1.864], [10.92, 6.333, 4.844], [2.584, 9.085, 5.266], [10.736, 0.293, 0.527], [4.312, 10.042, 7.501], [3.713, 0.594, 1.457], [9.6, 6.669, 8.53], [8.141, 5.091, 3.788], [4.632, 10.396, 10.43], [1.946, 2.828, 6.68], [4.476, 3.514, 8.862], [7.419, 10.231, 10.178], [10.7, 4.155, 5.592], [3.094, 5.856, 2.202], [5.915, 5.369, 10.633], [5.967, 0.891, 8.473], [0.394, 2.199, 11.104], [8.66, 4.539, 11.263], [11.267, 3.341, 1.8], [5.512, 8.029, 5.944], [8.684, 6.927, 5.078], [6.452, 1.135, 2.872], [4.113, 3.037, 3.197], [1.639, 5.888, 8.502], [11.198, 0.421, 4.644], [10.771, 5.359, 0.752], [1.889, 7.0, 4.568], [10.729, 8.949, 2.355], [6.123, 9.814, 1.604], [0.166, 1.229, 6.977], [0.534, 2.693, 3.98], [3.033, 1.369, 8.012], [3.84, 5.703, 4.961], [5.664, 7.939, 9.076], [3.716, 3.705, 0.468]]}}, "run_times": ["melt and quenches on learned NEPs in LAMMPS, and an anneal on PET-MAD-S 1.6, 6 runs (100 atoms): 5,206 to 5,975 s each on 4 vCPUs (AMD EPYC).", "r²SCAN+rVV10 relaxation in VASP, 6 runs (100 atoms): 214 to 528 s each on 16 vCPUs (AMD EPYC, Intel Xeon).", "r²SCAN response to a field in VASP, 4 runs (100 atoms): 847 to 1,585 s each on 16 vCPUs (AMD EPYC, Intel Xeon).", "r²SCAN+rVV10 force constants in VASP, 4 runs (100 atoms): 647 to 889 s each on 16 vCPUs (AMD EPYC, Intel Xeon).", "r²SCAN+rVV10 elastic constants in VASP, 6 runs (100 atoms): 549 to 862 s each on 16 vCPUs (AMD EPYC, Intel Xeon).", "HSE06 levels in VASP, 4 runs (100 atoms): 98 to 390 s each on 16 vCPUs (AMD EPYC, Intel Xeon).", "r²SCAN optical spectrum in VASP, 4 runs (100 atoms): 233 to 512 s each on 16 vCPUs (AMD EPYC)."]}